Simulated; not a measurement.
{"formula": "Ca2Rh3P2", "space_group": "C2/m", "property": "electric field gradients and quadrupole couplings", "method": {"name": "r²SCAN", "program": "dft", "known_error": "In our tests on 74 crystals, 83 quadrupole couplings of various elements lay typically 10% from the measured ones, and within 25% four times in five, though small ones can be far off."}, "notes": ["The gradients are for atoms at rest. Vzz is the tensor's principal value of largest size. A coupling is the size of eQVzz/h, for the isotope's tabulated quadrupole moment Q (Stone, IAEA, INDC(NDS)-0833, 2021). A site's number counts its element's sites in the structure's order."], "caution": "Some of these results are doubtful; see the notes after them.", "structure": {"cell": {"a": 10.427, "b": 3.685, "c": 7.013, "beta": 114.84}, "sites": [["Ca", "4i", 0.3691, 0, 0.2277], ["Rh", "2a", 0, 0, 0], ["Rh", "4i", 0.1429, 0, 0.4272], ["P", "4i", 0.3531, 0, 0.7681]], "relaxed_in": "r²SCAN", "starting_structure": "a calculated one from the Alexandria database"}, "values": {"sites": {"Ca": {"Vzz_1e21_V_per_m2": 2.27, "asymmetry": 0.78, "Vzz_axis": "at 72° to its shortest bond (to P)", "isotope": "43Ca", "quadrupole_coupling_size_MHz": 2.24, "highest_NQR_line_MHz": 0.448}, "Rh1": {"Vzz_1e21_V_per_m2": -10.8, "asymmetry": 0.29}, "Rh2": {"Vzz_1e21_V_per_m2": -7.11, "asymmetry": 0.61}, "P": {"Vzz_1e21_V_per_m2": -1.68, "asymmetry": 0.38}}}, "ground_state": {"method": "r²SCAN", "program": "dft", "energy_above_hull_meV_per_atom": 103, "magnetic_order": "none"}, "notes_on_the_results": {"notes": ["At Rh1, Rh2 and P, a coarser mesh of k-points may change the gradient by up to a quarter, or by 0.04 × 10²¹ V/m² where it is small."]}, "run_times": {"this_property": ["r²SCAN single point with electric field gradients, 2 runs (7 atoms): 21 s (1,728 k-points) and 27 s (3,600 k-points) on 16 vCPUs (Intel Xeon)."]}}